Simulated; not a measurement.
{"formula": "Cs2PuCl4", "space_group": "I4/mmm", "property": "relaxed structure and formation energy", "method": {"name": "r²SCAN+rVV10", "program": "dft", "known_error": "On compounds of Pa to Cm in our tests, with or without rVV10, it missed over 50 measured formation enthalpies by 0.07 to 0.08 eV per atom and 147 volumes by 2.2% on average."}, "notes": ["A learned potential took the relaxation's first steps, and DFT finished it. No distortion of lower symmetry was looked for, except any that an order of spins or orbitals brings, so the crystal may be unstable against one.", "The values with spin–orbit coupling rest on a further run, with no atom moved and the spins started along c. All the others leave it out. With Pa to Cm we haven't tested the coupling's effect on the formation energy against measurement, and it can differ much between functionals and between programs.", "The hull is built from a list of measured and predicted phases of these elements, in the same method. Most of those were relaxed by a learned potential and then loosely by DFT, which in a few left the potential's cell as it was.", "In our tests the cohesive energies of Th to Cm missed by up to 1 eV per atom.", "The density takes Pu's mass number as 244.", "A label such as Cl1 counts that element's sites, in the structure's order.", "The formation energy is relative to bcc Cs, distorted δ-Pu (not its usual form, antiferromagnetic in r²SCAN+rVV10, unlike the real metal) and Cl₂ molecules.", "Our list of phases has no other structure of this formula, so none was compared.", "A partly filled 5f shell has several states in r²SCAN, and a calculation can end in one that is up to 0.1 eV per atom above the lowest, with another gap and another ranking of the magnetic orders. In our tests, r²SCAN's volumes for metals with moments on plutonium ran from 6% too small to 10% too large. In our tests, r²SCAN put plutonium's dihalides, Pu₂Cl₅ and Pu₂Br₅ 50 to 150 meV per atom below mixtures of the metal and the trihalide. That is doubtful, since a study of the phase diagram of Pu and PuCl₃ found no lower chloride (Los Alamos report LADC-5728).", "The moments on plutonium are the spins alone, without the orbital moment, which opposes the spin and is usually as large or larger. The real moments on plutonium, and their order, may be quite different, and in many such metals they vanish. With five 5f electrons plutonium's real moment is about 1 μB at most, and with six it is zero, so a larger spin here doesn't mean a larger real moment.", "Plutonium has no stable isotope, so this crystal is radioactive.", "Without a U, r²SCAN+rVV10 can turn an insulating oxide or halide with moments into a metal.", "r²SCAN+rVV10 can give a metal moments that are too large, or that the real one lacks, and can choose the wrong order."], "caution": "Some of these results are doubtful; see the notes after them.", "values": {"formation_energy_eV_per_atom": -2.296, "energy_above_hull_meV_per_atom": 43, "cohesive_energy_eV_per_atom": 3.8, "band_gap_eV": 0.0, "states_at_fermi_level_per_eV_per_atom": 0.08, "unenhanced_sommerfeld_coefficient_mJ_per_K2_per_mol_of_atoms": 0.19, "density_g_per_cm3": 4.13, "volume_Å3_per_atom": 37.44, "magnetic_order": "ferromagnetic", "kind_of_order_is_decided_in_this_method": false, "net_moment_μB_per_formula_unit": 6.0, "formation_energy_with_spin_orbit_eV_per_atom": -2.247, "band_gap_with_spin_orbit_eV": 0.0, "states_at_fermi_level_with_spin_orbit_per_eV_per_atom": 0.47, "dimensions_of_bonding": 3, "is_polar": false, "nearest_neighbours_Å": {"Pu–Cl": 2.77, "Cs–Cl": 3.38}, "neighbours": {"Cs": "9 Cl (1 at 3.38, 4 at 3.64 and 4 at 3.94 Å)", "Pu": "6 Cl (4 at 2.77 and 2 at 2.81 Å) [PuCl₆ octahedron]", "Cl1": "2 Pu at 2.77 Å (180° apart) and 4 Cs at 3.64 Å", "Cl2": "1 Pu at 2.81 Å and 5 Cs (1 at 3.38 and 4 at 3.94 Å)"}, "lowest_mixture_of_other_formulas": [{"formula": "CsCl", "space_group": "Pm-3m", "share_of_atoms": 0.571, "formation_energy_eV_per_atom": -2.341, "structure_is_from": "the Materials Project"}, {"formula": "Pu2Cl5", "space_group": "C2/c", "share_of_atoms": 0.4, "formation_energy_eV_per_atom": -2.505, "structure_is_from": "OQMD"}, {"formula": "Pu", "share_of_atoms": 0.029}], "energy_above_that_mixture_meV_per_atom": 43}, "structure": {"cell": {"a": 5.535, "c": 17.112}, "sites": [["Cs", "4e", 0, 0, 0.3616], ["Pu", "2a", 0, 0, 0], ["Cl", "4c", 0, 0.5, 0], ["Cl", "4e", 0, 0, 0.1642]], "relaxed_in": "r²SCAN+rVV10", "before_relaxation": {"source": "a calculated one from the Alexandria database", "space_group": "I4/mmm", "cell": {"a": 5.572, "c": 17.578}, "sites": [["Cs", "4e", 0, 0, 0.3574], ["Pu", "2a", 0, 0, 0], ["Cl", "4c", 0, 0.5, 0], ["Cl", "4e", 0, 0, 0.1616]]}}, "notes_on_the_results": {"notes": ["The states at the Fermi level are averaged over about 0.1 eV. Its bands overlap so little that this average may be what gives it most of them, so they and the Sommerfeld coefficient are only rough.", "Through its 6 Cl, Pu shares corners with 4 Pu (Pu–Cl–Pu 180°). That count leaves out Cs.", "The magnetic order is undecided, since the lowest states are too close to rank with confidence.", "Any gap is under 0.05 eV, as the valence and conduction bands touch or nearly do. DFT can miss strong correlation in the 5f bands of plutonium, so the real states at the Fermi level may be quite different.", "With spin–orbit coupling it has no gap, as the valence and conduction bands, of both spins together, overlap by at least 0.07 eV. Without it there is none, as they touch."]}, "run_times": {"relaxation_and_ground_state": ["The learned potential PET-OMat, first guess at the structure, which DFT may not use (7 atoms): 9 s on 4 vCPUs (Intel Xeon).", "r²SCAN+rVV10 single point, 5 runs (spin-polarised): from 35 s (7 atoms, 32 k-points) to 89 s (14 atoms, 50 k-points, light settings) on 4 vCPUs (Intel Xeon), summing to 4.7 min.", "r²SCAN+rVV10 single point, 4 runs (spin-polarised, light settings): from 22 s (7 atoms, 8×8×8 k-mesh) to 2.3 min (28 atoms, 128 k-points) on 16 vCPUs (Intel Xeon), summing to 3.6 min.", "r²SCAN+rVV10 relaxation, 3 runs (spin-polarised): from 58 s (7 atoms, 392 k-points, 2 steps) to 2.1 min (14 atoms, 196 k-points, 2 steps) on 16 vCPUs (Intel Xeon), summing to 4.4 min.", "r²SCAN+rVV10 single point with band energies, 5 runs (7 atoms, 392 k-points, spin-polarised): from 26 s (bands at 10 k-points) to 95 s (bands at 283 k-points) on 16 vCPUs (Intel Xeon), summing to 3.8 min.", "r²SCAN+rVV10 single point with density of states (7 atoms, 72 k-points, 576-point k-mesh for the density of states, spin-polarised): 29 s on 16 vCPUs (Intel Xeon).", "r²SCAN+rVV10+SOC single point with density of states (7 atoms, 72 k-points, 576-point k-mesh for the density of states): 2.2 min on 16 vCPUs (Intel Xeon).", "r²SCAN+rVV10+SOC single point with band energies (7 atoms, 72 k-points, bands at 17 k-points): 78 s on 16 vCPUs (Intel Xeon).", "Together these used 4.5 vCPU-hours."]}}